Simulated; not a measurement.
{"formula": "Ni3Pt", "space_group": "Pmmm", "property": "relaxed structure and formation energy", "method": {"name": "r²SCAN", "program": "dft", "known_error": "On magnetic metals in our tests, it missed measured formation enthalpies by 0.08 eV per atom and volumes by 2% on average. Its competing phases and elements may have used one too. Put on one zero, their energies agreed within 0.13 meV per atom in nine of ten, but about one magnetic run in fifty ended in another state."}, "notes": ["A learned potential took the relaxation's first steps, and DFT finished it. No distortion of lower symmetry was looked for, except any that an order of spins or orbitals brings, so the crystal may be unstable against one.", "The values with spin–orbit coupling rest on a further run, with no atom moved and the spins started along c. All the others leave it out.", "The hull is built from a list of measured and predicted phases of these elements, in the same method. Most of those were relaxed by a learned potential and then loosely by DFT, which in a few left the potential's cell as it was.", "In our tests the cohesive energies of 22 transition metals missed by 0.4 eV per atom on average, and a compound carries its elements' errors in proportion.", "The states at the Fermi level are averaged over about 0.1 eV.", "A label such as Ni1 counts that element's sites, in the structure's order.", "The formation energy is relative to ferromagnetic fcc Ni and fcc Pt.", "r²SCAN can give a metal moments that are too large, or that the real one lacks, and can choose the wrong order."], "structure": {"cell": {"a": 2.622, "b": 3.531, "c": 5.146}, "sites": [["Ni", "1a", 0, 0, 0], ["Ni", "2t", 0.5, 0.5, 0.2346], ["Pt", "1c", 0, 0, 0.5]], "relaxed_in": "r²SCAN", "before_relaxation": {"source": "a calculated one from the Alexandria database", "space_group": "Pmmm", "cell": {"a": 2.633, "b": 3.58, "c": 5.197}, "sites": [["Ni", "1a", 0, 0, 0], ["Ni", "2t", 0.5, 0.5, 0.236], ["Pt", "1c", 0, 0, 0.5]]}}, "values": {"formation_energy_eV_per_atom": -0.055, "energy_above_hull_meV_per_atom": 34, "cohesive_energy_eV_per_atom": 4.97, "band_gap_eV": 0.0, "states_at_fermi_level_per_eV_per_atom": 1.22, "unenhanced_sommerfeld_coefficient_mJ_per_K2_per_mol_of_atoms": 2.87, "density_g_per_cm3": 12.93, "volume_Å3_per_atom": 11.91, "magnetic_order": "ferromagnetic", "kind_of_order_is_decided_in_this_method": true, "net_moment_μB_per_formula_unit": 2.81, "formation_energy_with_spin_orbit_eV_per_atom": -0.054, "band_gap_with_spin_orbit_eV": 0.0, "states_at_fermi_level_with_spin_orbit_per_eV_per_atom": 1.21, "dimensions_of_bonding": 3, "is_polar": false, "nearest_neighbours_Å": {"Ni–Ni": 2.41, "Ni–Pt": 2.57}, "neighbours": {"Ni1": "10 Ni (8 at 2.51 and 2 at 2.62 Å) and 2 Pt at 2.57 Å [cuboctahedron]", "Ni2": "8 Ni at 2.41 to 2.73 Å and 4 Pt at 2.59 Å [cuboctahedron]", "Pt": "10 Ni (2 at 2.57 and 8 at 2.59 Å) and 2 Pt at 2.62 Å [cuboctahedron]"}, "lowest_mixture_of_other_formulas": [{"formula": "Ni4Pt", "space_group": "I4/m", "share_of_atoms": 0.5, "formation_energy_eV_per_atom": -0.066, "structure_is_from": "Alexandria"}, {"formula": "Ni7Pt3", "space_group": "C2/m", "share_of_atoms": 0.5, "formation_energy_eV_per_atom": -0.093, "structure_is_from": "Alexandria"}], "energy_above_that_mixture_meV_per_atom": 24}, "measured": ["Measured on Ni0.75Pt0.25 (alloy): saturation moment per atom 0.44 μB."], "notes_on_the_results": {"notes": ["The crystal lies 34 meV per atom above another structure of this formula, one from the Materials Project in space group Pm-3m. That structure has a formation energy of −0.090 eV per atom and 11.9 Å³ per atom, and is listed with 4 atoms in its primitive cell. On its own mesh of k-points, that structure's gap is zero in r²SCAN. The Materials Project or the COD lists a sample in that space group."]}, "run_times": {"relaxation_and_ground_state": ["The learned potential PET-OMat, first guess at the structure, which DFT may not use (4 atoms): 11 s on 4 vCPUs (AMD EPYC).", "r²SCAN single point, 13 runs: from 7 s (4 atoms, 180 k-points, spin-polarised) to 18 s (8 atoms, 480 k-points, spin-polarised, light settings) on 4 vCPUs (AMD EPYC), summing to 2.9 min.", "r²SCAN single point, 13 runs (8 atoms, spin-polarised): from 6 s to 22 s (both of those: 480 k-points, light settings) on 16 vCPUs, summing to 2.5 min.", "r²SCAN relaxation, 4 runs (spin-polarised): from 10 s (4 atoms, 800 k-points, 6 steps) to 18 s (8 atoms, 420 k-points, 6 steps) on 16 vCPUs (AMD EPYC), summing to 62 s.", "r²SCAN single point, 5 runs (spin-polarised, light settings): from 20 s (4 atoms, 880 k-points) to 6.3 min (8 atoms, 486 k-points) on 4 vCPUs (AMD EPYC), summing to 14 min.", "r²SCAN single point with band energies (4 atoms, 4,212 k-points, bands at 695 k-points, spin-polarised): 22 s on 16 vCPUs (AMD EPYC).", "r²SCAN single point with density of states (4 atoms, 2,916 k-points, spin-polarised): 13 s on 16 vCPUs (AMD EPYC).", "r²SCAN+SOC single point with density of states (4 atoms, 2,916 k-points): 2.7 min on 16 vCPUs (AMD EPYC).", "Together these used 2.9 vCPU-hours."]}}